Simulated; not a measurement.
{"formula": "V2O3(SeO4)2", "space_group": "C2/c", "property": "lattice thermal conductivity", "of": {"temperature_K": 600}, "method": {"name": "the phonons' Boltzmann equation with three-phonon, four-phonon and isotope scattering, and wave-like tunnelling between branches, on forces from r²SCAN", "program": "The DFT code, phono3py 4.13 and FourPhonon 1.3, with our own scripts for the force constants", "known_error": "In our test of r²SCAN near 300 K on 7 crystals with such strongly damped phonons, it was typically a factor of 1.4 from the measured value, and mostly too low."}, "notes": ["The crystal is taken as perfectly ordered, and any mixing of its elements on one kind of site, as in a solid solution, would usually lower the conductivity, and greatly if their masses differ widely.", "The conductivity is a mean over directions, for the perfect lattice as it is at 0 K, whether or not that survives to this temperature.", "The force constants were fitted to the forces in 70 randomly displaced supercells, with Born charges found by perturbation theory with r²SCAN.", "The strongest bonds set the cubic forces' share, which says little of a loosely held atom.", "The carriers' medians are weighted by the heat that each mode carries, and that of the free path needn't be the product of the other two. These medians follow whichever modes still carry the heat, so more scattering can raise them.", "Branches are counted from the lowest at each wavevector.", "The phonons' mesh has 210 wavevectors, and a listed mode's share of the heat is that of all its equivalent wavevectors together. The modes nearest Γ also stand for the longer waves that the mesh misses, so their shares, and those of the lowest frequencies, depend on the mesh. The four-phonon rates are sampled at random, so the lifetime and share of a mode that is scattered mostly that way can be far off.", "Tunnelling between branches is in the conductivity, and is left out of the shares of the heat and of the medians.", "An element's sites are numbered in the order in which the structure lists them.", "Wavevectors q are in the reciprocal axes of the conventional cell.", "The remaining notes are on the crystal's structure and ground state.", "In our tests on thirteen oxides of pentavalent V, the gap in r²SCAN was from 13% narrower than the measured one to 30% wider, and more often wider."], "caution": "Some of these results are doubtful; see the notes after them.", "values": {"conductivity_W_per_m_K": 1.6, "conductivity_by_axis_W_per_m_K": {"a": 2.1, "b": 1.4, "c": 1.6}, "principal_conductivities_W_per_m_K": [1.4, 1.4, 2.1], "isotopically_pure_conductivity_W_per_m_K": 1.6, "conductivity_in_100_nm_grains_W_per_m_K": 1.5, "conductivity_by_axis_within_one_100_nm_grain_W_per_m_K": {"a": 1.9, "b": 1.3, "c": 1.5}, "frequency_below_which_heat_is_carried_in_100_nm_grains_cm-1": {"50%": 54, "90%": 298}, "percent_of_heat_by_the_lowest_three_branches_in_100_nm_grains": 63, "lattice_thermal_diffusivity_mm2_per_s": 0.58, "isochoric_heat_capacity_MJ_per_m3_K": 2.84, "heat_carriers": {"median_free_path_nm": 9.4, "median_speed_km_per_s": 2.5, "median_lifetime_ps": 3.4, "percent_of_heat_capacity_that_carries_half_the_heat": 0.62}, "frequency_below_which_heat_is_carried_cm-1": {"50%": 49, "90%": 250}, "percent_of_heat_by_frequency_cm-1": {"0 to 50": 51, "50 to 100": 27, "100 to 150": 7, "150 to 200": 4, "200 to 250": 2, "250 to 300": 1, "300 to 350": 2, "350 to 400": 1, "400 to 450": 1, "over 450": 5}, "percent_of_heat_by_branch": {"1": 26, "2": 22, "3": 20, "4": 3, "5": 3, "6": 2, "7 to 90": 24}, "modes_that_carry_the_most_heat": [{"branch": 3, "at": "q = (1/3, 0, 0)", "equivalent_wavevectors": 2, "frequency_cm-1": 41, "speed_km_per_s": 5.3, "lifetime_ps": 7.3, "percent_of_heat": 3.5}, {"branch": 1, "at": "q = (0, 1/7, 0)", "equivalent_wavevectors": 2, "frequency_cm-1": 20, "speed_km_per_s": 2.3, "lifetime_ps": 25, "percent_of_heat": 2.9}, {"branch": 2, "at": "q = (1/3, 0, 0)", "equivalent_wavevectors": 2, "frequency_cm-1": 19, "speed_km_per_s": 2.6, "lifetime_ps": 25, "percent_of_heat": 2.8}, {"branch": 2, "at": "q = (0, 1/7, 1/5)", "equivalent_wavevectors": 4, "frequency_cm-1": 32, "speed_km_per_s": 3.1, "lifetime_ps": 9.2, "percent_of_heat": 2.8}, {"branch": 3, "at": "q = (0, 0, 1/5)", "equivalent_wavevectors": 2, "frequency_cm-1": 27, "speed_km_per_s": 4.1, "lifetime_ps": 10, "percent_of_heat": 2.7}, {"branch": 1, "at": "q = (0, 1/7, 1/5)", "equivalent_wavevectors": 4, "frequency_cm-1": 26, "speed_km_per_s": 2.5, "lifetime_ps": 12, "percent_of_heat": 2.4}, {"branch": 2, "at": "q = (1/3, 1/7, −1/5)", "equivalent_wavevectors": 4, "frequency_cm-1": 33, "speed_km_per_s": 2.6, "lifetime_ps": 10, "percent_of_heat": 2.2}, {"branch": 3, "at": "q = (1/3, 0, −1/5)", "equivalent_wavevectors": 2, "frequency_cm-1": 43, "speed_km_per_s": 4.6, "lifetime_ps": 5.9, "percent_of_heat": 2.1}], "heat_capacity_weighted_anharmonic_linewidth_percent_of_frequency": 5.1, "cubic_forces_at_classical_thermal_displacements_percent_of_harmonic": 22, "four_phonon_percent_of_heat_carrying_phonons_scattering": 20, "tunnelling_percent_of_conductivity": 38}, "structure": {"cell": {"a": 15.398, "b": 5.567, "c": 9.815, "beta": 111.54}, "sites": [["V", "8f", 0.1214, 0.0863, 0.2933], ["Se", "8f", 0.1467, 0.3647, 0.5995], ["O", "4e", 0, 0.1123, 0.25], ["O", "8f", 0.0909, 0.4059, 0.1254], ["O", "8f", 0.0956, 0.1095, 0.6181], ["O", "8f", 0.1474, 0.3634, 0.4306], ["O", "8f", 0.1514, 0.1157, 0.9113], ["O", "8f", 0.2445, 0.151, 0.2805]], "relaxed_in": "r²SCAN", "starting_structure": "a calculated one from the Materials Project"}, "ground_state": {"method": "r²SCAN", "program": "dft", "energy_above_hull_meV_per_atom": 28, "magnetic_order": "none"}, "notes_on_the_results": {"notes": ["The direction of the lowest principal value lies 7° from the normal to a and b.", "The conductivity would be 18% higher without four-phonon scattering, and unchanged in the relaxation-time approximation.", "Our own correction for the longest sound waves, which phono3py's mesh samples poorly, gives 10% of the conductivity.", "The grains' walls are taken to scatter every phonon. The conductivity in grains includes 0.63 W/(m K) of tunnelling, which was calculated again with the walls' scattering added to the modes' widths. The values by axis within one grain include tunnelling.", "Tunnelling isn't calculated again for the mean values without four-phonon scattering and with one isotope of each element, but is held at 0.63 W/(m K).", "By the fitted force constants, the lowest optical mode at Γ is 65 cm⁻¹, with 50% of its kinetic energy on O (17% on O2 and 13% on O3), 33% on Se and 18% on V; and the lowest mode of the waves that double the cell, at q = (0, 0, 1/2), is 37 cm⁻¹, with 43% of its kinetic energy on O, 37% on Se and 20% on V. Under 40 cm⁻¹ the fit can be off by tens of cm⁻¹, and can hide a weak instability. A mode can be low because its atoms are heavy, so these shares needn't show which atom is held most loosely.", "At 600 K its phonons are strongly damped. Heat then also shifts their frequencies, which is left out, and can change the value by a third or more.", "A separate calculation of its harmonic spectrum, by frozen waves, found no imaginary mode at its own wavevectors."]}, "run_times": {"this_property": ["Drawing of randomly displaced supercells: 4 s on 4 vCPUs (Intel Xeon).", "r²SCAN single point, 74 runs: from 9 s (90 atoms, 4 k-points) to 54 s (150 atoms, 6 k-points) on 16 vCPUs (AMD EPYC), summing to 26 min.", "r²SCAN DFPT permittivity and Born charges with their ground state (30 atoms, 36 k-points, further k-points of its own for the field's response): 69 s on 4 vCPUs (Intel Xeon 6975P-C).", "phono3py and FourPhonon, phonon Boltzmann transport with three-phonon scattering and randomly sampled four-phonon processes, after a fit of force constants to given forces (30 atoms, 210 three-phonon q-points): 11 min on 16 vCPUs (AMD EPYC).", "Together these used 10 vCPU-hours."]}}